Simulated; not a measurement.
{"property": "hyperfine couplings of a paramagnetic defect, as ESR and ENDOR would see them", "host": "wurtzite GaN", "formula": "GaN", "defect": "Ca on a site of Ga next to Si on a site of Ga", "symbol": "Ca_Ga–Si_Ga", "charge": 1, "spin_S": "1/2", "method": "Every coupling is calculated by DFT, and not measured, in the plane-wave PAW program VASP 6.6.1 (a patched build), with the tensors as in Szász, Hornos, Marsman and Gali (Phys. Rev. B 88, 075202). Each is under its method's name: the screened hybrid HSE06; DD-PBE0, an unscreened hybrid with a share of 1/ε∞ = 0.184 of exact exchange (with ε∞ from r²SCAN in our DFT code); the meta-GGA r²SCAN; or the GGA PBEsol. With less exact exchange a trapped carrier tends to spread further. The cell has 156 sites, on r²SCAN's lattice from our DFT code, with the Γ point alone, a cutoff of 405 eV and the PAW files Ca_sv_GW, Ga_d_GW, N and Si_GW. The starting structure and the spin came from an earlier search over sites, shapes and spins, in r²SCAN and HSE06 in our DFT code. HSE06 relaxed it at that spin, aiming at forces under 0.05 eV/Å. Each method was then made self-consistent at that one structure and spin, from HSE06's orbitals. To show the one k-point's error, which is probably smaller in the hybrids, PBEsol was also run on a 2×2×2 Monkhorst–Pack mesh. The contact term includes VASP's perturbative term for the core's polarisation at N, which VASP finds with a GGA's potential in every method. It leaves out the frozen core's polarisation at Ca, Ga and Si. The calculation is scalar-relativistic, with no spin–orbit coupling, and so has no g shift and no orbital term. It has no vibrations either. Nuclear spins, moments and abundances are from EasySpin's table, after Stone (IAEA INDC(NDS)-0658 and 0650).", "lab_check": "For nuclei other than transition-metal guests' own, the method passed its check against 73 measured couplings of 45 centres: HSE06's median error in a coupling's size was 7%, with 65 within 30%. DD-PBE0's was 7%, r²SCAN's 10% and PBEsol's 19%. HSE06's median error in 16 measured quadrupole couplings' sizes was 8%, and 58 of 71 centres had the point group of their source's model. Signs weren't checked, and many of the measured values were read from abstracts or from others' tables. Another 8 measured centres have no finished calculation.", "known_error": "In tests in HSE06 on a few centres, the largest coupling of the atom with the most spin changed by up to 7% in a cell twice as large (5 centres, in SiC, AlN, Si₃N₄ and HfO₂), by up to 3% with a higher cutoff and finer grids (9 centres), and by under 1% when relaxed further (10). In the first two of those tests, weaker couplings changed by up to 11% and 6%. All of those were at the Γ point. For five more centres in smaller cells of InGaZnO₄, In₂O₃ and ZnO, three of them at a mean-value point, the higher cutoff and finer grids changed none by over 4%. In narrower gaps the spin reaches further, and the errors are larger: for Se⁺ in Si, in PBEsol, 512 sites on a mesh changed the nearest Si's coupling by about 20%, and a weaker one by over a factor of two. Each PAW file was tested on a few small radicals or free ions, against all-electron X2C in PySCF in the same functional, with the coupling's operator by our own code. Each isotope below has VASP's error in a for the worst test with s-like spin, and for the worst with pure p or d spin, whose a comes from polarisation alone, where there was such a test. Those errors are percentages of the all-electron HSE06 value, and a positive one lies on the side away from zero. With p or d spin, much of r²SCAN's and PBEsol's difference from HSE06 in a is this error in the core's treatment, so b and the atoms' spins compare the functionals more fairly. The field gradients weren't tested in that way. Quadrupole couplings of B, Zn, Ga, Ge and In may be somewhat off. Searching 61 defects again, with three times the random moves, found a lower state at 7 of their 183 stable charges (4%).", "definitions": "Couplings are for H = S·A·I, with the state's whole spin S, and include the sign of the isotope's magnetic moment. The isotropic part a is the contact term. The axial part b is half of the dipolar principal value of largest size, so an axial tensor has a + 2b along its axis and a − b across it. At g = 2, 28.0 MHz splits a line by 1 mT. Vzz is the electric field gradient's principal value of largest size, and η is |Vxx − Vyy|/|Vzz|. In the methods other than HSE06, b and Vzz are from the principal values whose axes lie nearest to HSE06's. An atom's spin is the net spin, in electrons, of all the space that is nearer to it than to any other atom, so a vacancy's is shared among its neighbours. The parts by angular momentum are those within its PAW sphere, which misses much of a diffuse orbital and can take in some of a neighbour's. Places are in Å from the defect's middle. They and the axes are in the Cartesian frame of the primitive cell below. A small v is a vacancy.", "structure_in_HSE06": {"in_words": "One Ca lies on a 4-fold site of Ga, with 4 N at 2.20 to 2.26 Å. One Si lies on a 4-fold site of Ga, with 4 N at 1.73 to 1.80 Å. Those two atoms are 3.30 Å apart.", "atoms_as_element_x_y_z_spin": ["Ca -0.84 -1.42 -0.05 0.04", "Si 0.84 1.42 0.05 0.00", "N -0.62 0.75 -0.59 0.01", "N 0.88 3.11 -0.51 0.00", "N 2.29 0.53 -0.52 0.00", "N 0.84 1.37 1.85 0.00", "N 1.02 -2.43 -0.63 0.01", "N -0.76 -1.40 2.18 0.00", "N -2.70 -2.52 -0.70 0.77"]}, "spin_on_all_atoms_by_element": {"HSE06": {"Ca": 0.04, "Ga": -0.02, "N": 0.98, "Si": 0.0}, "DD-PBE0": {"Ca": 0.04, "Ga": -0.02, "N": 0.98, "Si": 0.0}, "r²SCAN": {"Ca": 0.04, "Ga": -0.03, "N": 0.99, "Si": 0.0}, "PBEsol": {"Ca": 0.03, "Ga": 0.0, "N": 0.97, "Si": 0.0}, "PBEsol on the mesh": {"Ca": 0.03, "Ga": 0.0, "N": 0.96, "Si": 0.0}}, "isotopes": {"⁴³Ca": {"I": "7/2", "γ/2π_MHz/T": -2.869, "Q_barn": -0.0408, "natural_abundance_percent": 0.135, "tests_on_radicals": {"with s-like spin": {"all_electron_a_in_HSE06_MHz": -299, "VASP's_error_percent": {"HSE06": 2, "r²SCAN": 3, "PBEsol": 3}}, "VASP's_error_in_b_in_HSE06_percent": -3}}, "²⁹Si": {"I": "1/2", "γ/2π_MHz/T": -8.465, "natural_abundance_percent": 4.6832, "tests_on_radicals": {"with s-like spin": {"all_electron_a_in_HSE06_MHz": -416, "VASP's_error_percent": {"HSE06": 1, "r²SCAN": -5, "PBEsol": 2}}, "with pure p spin": {"all_electron_a_in_HSE06_MHz": -145, "VASP's_error_percent": {"HSE06": 3, "r²SCAN": -15, "PBEsol": 8}}, "VASP's_error_in_b_in_HSE06_percent": -1}}, "⁶⁹Ga": {"I": "3/2", "γ/2π_MHz/T": 10.248, "Q_barn": 0.171, "natural_abundance_percent": 60.108, "tests_on_radicals": {"with s-like spin": {"all_electron_a_in_HSE06_MHz": 1783, "VASP's_error_percent": {"HSE06": -1, "r²SCAN": -3, "PBEsol": 0}}, "with pure p spin": {"all_electron_a_in_HSE06_MHz": -310, "VASP's_error_percent": {"HSE06": 22, "r²SCAN": 31, "PBEsol": 5}}, "VASP's_error_in_b_in_HSE06_percent": -2}}, "¹⁴N": {"I": "1", "γ/2π_MHz/T": 3.078, "Q_barn": 0.02044, "natural_abundance_percent": 99.632, "tests_on_radicals": {"with s-like spin": {"all_electron_a_in_HSE06_MHz": 127, "VASP's_error_percent": {"HSE06": 2, "r²SCAN": 13, "PBEsol": 5}}, "with pure p spin": {"all_electron_a_in_HSE06_MHz": 26.2, "VASP's_error_percent": {"HSE06": 6, "r²SCAN": 67, "PBEsol": 22}}, "VASP's_error_in_b_in_HSE06_percent": 3}}}, "about_the_shells": "No symmetry was imposed on the runs. The approximate point group has those of the crystal's operations that keep the nearby atoms within 0.07 Å (0.2 Å in a flexible network, if its bonds match), and the main spins and their couplings within 15%, in HSE06 or on a mesh if one was run. Spins and tensors are averaged over it, since the supercell and its k-point often have less symmetry than the defect. Where they split like nuclei by more than that, the group found is too low. A shell is the nuclei of one element that lie about as far from the defect's middle and whose principal values match within about 5% of the largest, by symmetry or by chance. Its values are their mean, and its place, neighbours and axis are those of one of them. Only the defect's own atoms, those with the most spin and the most strongly coupled are given, and none that lies nearly as close to the defect's image in the next cell. The values are for one frozen structure, whose spin can be gathered on fewer atoms than ESR finds. A real centre that hops or tunnels between like distortions shows their average, and one on another of the host's sites may differ.", "approximate_point_group": "C1", "shells": [{"nucleus": "⁴³Ca", "count": 1, "role": "the defect's own", "place_Å": "-0.84 -1.42 -0.05", "from_the_nearest_atom_with_the_most_spin_Å": 2.26, "neighbours": "4 N at 2.20 to 2.26 Å", "spin_on_each_atom": {"HSE06": 0.043, "DD-PBE0": 0.041, "r²SCAN": 0.038, "PBEsol": 0.031, "PBEsol on the mesh": 0.034}, "spin_in_its_sphere_in_HSE06": {"s": 0.005, "p": 0.011, "d": 0.027}, "isotropic_a_MHz": {"HSE06": -16.1, "DD-PBE0": -10.6, "r²SCAN": -6.01, "PBEsol": 2.22, "PBEsol on the mesh": 3.44}, "axial_b_MHz": {"HSE06": -6.83, "DD-PBE0": -6.72, "r²SCAN": -6.21, "PBEsol": -4.56, "PBEsol on the mesh": -5.42}, "principal_values_in_HSE06_MHz": [-29.8, -9.33, -9.27], "axis_of_b_in_HSE06": "0.84 0.47 0.27", "quadrupole_coupling_eQVzz/h_MHz": {"HSE06": -2.75, "DD-PBE0": -2.6, "r²SCAN": -2.09, "PBEsol": -1.25, "PBEsol on the mesh": -1.64}, "η_in_HSE06": 0.32}, {"nucleus": "²⁹Si", "count": 1, "role": "the defect's own", "place_Å": "0.84 1.42 0.05", "from_the_nearest_atom_with_the_most_spin_Å": 5.36, "neighbours": "4 N at 1.73 to 1.80 Å", "spin_on_each_atom": {"HSE06": 0.0, "DD-PBE0": 0.0, "r²SCAN": 0.0, "PBEsol": 0.0, "PBEsol on the mesh": 0.0}, "isotropic_a_MHz": {"HSE06": 0.18, "DD-PBE0": 0.18, "r²SCAN": 0.42, "PBEsol": 0.57, "PBEsol on the mesh": 0.4}, "axial_b_MHz": {"HSE06": -0.11, "DD-PBE0": -0.1, "r²SCAN": -0.1, "PBEsol": -0.07, "PBEsol on the mesh": -0.08}, "principal_values_in_HSE06_MHz": [0.3, 0.28, -0.04], "axis_of_b_in_HSE06": "0.59 0.79 0.16"}, {"nucleus": "⁶⁹Ga", "count": 1, "place_Å": "-4.06 -1.37 0.11", "from_the_nearest_atom_with_the_most_spin_Å": 1.96, "neighbours": "4 N at 1.92 to 1.96 Å", "spin_on_each_atom": {"HSE06": -0.008, "DD-PBE0": -0.007, "r²SCAN": -0.008, "PBEsol": -0.002, "PBEsol on the mesh": -0.002}, "spin_in_its_sphere_in_HSE06": {"s": -0.006, "p": -0.011, "d": 0.008}, "isotropic_a_MHz": {"HSE06": -98.4, "DD-PBE0": -93.9, "r²SCAN": -91.7, "PBEsol": -57.1, "PBEsol on the mesh": -61.3}, "axial_b_MHz": {"HSE06": 1.42, "DD-PBE0": 1.87, "r²SCAN": 2.25, "PBEsol": 2.5, "PBEsol on the mesh": 2.7}, "principal_values_in_HSE06_MHz": [-101, -98.9, -95.5], "axis_of_b_in_HSE06": "0.97 0.14 0.19", "quadrupole_coupling_eQVzz/h_MHz": {"HSE06": 21.5, "DD-PBE0": 20.4, "r²SCAN": 18.0, "PBEsol": 13.7, "PBEsol on the mesh": 14.6}, "η_in_HSE06": 0.36}, {"nucleus": "¹⁴N", "count": 1, "role": "the one with the most spin in HSE06", "place_Å": "-2.70 -2.52 -0.70", "neighbours": "3 Ga at 1.96 to 1.98 Å and 1 Ca at 2.26 Å", "spin_on_each_atom": {"HSE06": 0.768, "DD-PBE0": 0.722, "r²SCAN": 0.642, "PBEsol": 0.409, "PBEsol on the mesh": 0.455}, "spin_in_its_sphere_in_HSE06": {"s": 0.02, "p": 0.506}, "isotropic_a_MHz": {"HSE06": 28.3, "DD-PBE0": 25.3, "r²SCAN": 43.8, "PBEsol": 13.3, "PBEsol on the mesh": 14.5}, "core's_part_of_a_in_HSE06_MHz": -36.7, "axial_b_MHz": {"HSE06": 36.1, "DD-PBE0": 34.2, "r²SCAN": 30.9, "PBEsol": 18.9, "PBEsol on the mesh": 21.1}, "principal_values_in_HSE06_MHz": [100, -7.86, -7.8], "axis_of_b_in_HSE06": "0.83 0.47 0.30", "quadrupole_coupling_eQVzz/h_MHz": {"HSE06": 4.03, "DD-PBE0": 3.64, "r²SCAN": 2.8, "PBEsol": 0.6, "PBEsol on the mesh": 1.04}, "η_in_HSE06": 0.02}, {"nucleus": "⁶⁹Ga", "count": 1, "place_Å": "-2.38 -4.28 0.10", "from_the_nearest_atom_with_the_most_spin_Å": 1.96, "neighbours": "4 N at 1.93 to 1.96 Å", "spin_on_each_atom": {"HSE06": -0.008, "DD-PBE0": -0.007, "r²SCAN": -0.008, "PBEsol": -0.002, "PBEsol on the mesh": -0.002}, "spin_in_its_sphere_in_HSE06": {"s": -0.006, "p": -0.012, "d": 0.008}, "isotropic_a_MHz": {"HSE06": -97.5, "DD-PBE0": -93.5, "r²SCAN": -93.3, "PBEsol": -59.4, "PBEsol on the mesh": -62.3}, "axial_b_MHz": {"HSE06": 1.4, "DD-PBE0": 1.86, "r²SCAN": 2.33, "PBEsol": 2.71, "PBEsol on the mesh": 2.79}, "principal_values_in_HSE06_MHz": [-99.9, -97.8, -94.7], "axis_of_b_in_HSE06": "0.61 0.76 0.21", "quadrupole_coupling_eQVzz/h_MHz": {"HSE06": 22.0, "DD-PBE0": 21.0, "r²SCAN": 18.6, "PBEsol": 14.2, "PBEsol on the mesh": 15.0}, "η_in_HSE06": 0.25}, {"nucleus": "⁶⁹Ga", "count": 1, "place_Å": "-2.40 -2.34 -2.65", "from_the_nearest_atom_with_the_most_spin_Å": 1.98, "neighbours": "4 N at 1.92 to 1.98 Å", "spin_on_each_atom": {"HSE06": -0.005, "DD-PBE0": -0.005, "r²SCAN": -0.006, "PBEsol": 0.0, "PBEsol on the mesh": 0.0}, "spin_in_its_sphere_in_HSE06": {"s": -0.005, "p": -0.011, "d": 0.009}, "isotropic_a_MHz": {"HSE06": -82.0, "DD-PBE0": -79.6, "r²SCAN": -83.0, "PBEsol": -53.2, "PBEsol on the mesh": -56.6}, "axial_b_MHz": {"HSE06": -2.04, "DD-PBE0": -1.96, "r²SCAN": -2.2, "PBEsol": -1.97, "PBEsol on the mesh": -1.92}, "principal_values_in_HSE06_MHz": [-86.1, -81.9, -78.0], "quadrupole_coupling_eQVzz/h_MHz": {"HSE06": 25.3, "DD-PBE0": 24.1, "r²SCAN": 21.5, "PBEsol": 16.3, "PBEsol on the mesh": 17.4}, "η_in_HSE06": 0.38}, {"nucleus": "⁶⁹Ga", "count": 1, "place_Å": "-5.55 -4.17 0.07", "from_the_nearest_atom_with_the_most_spin_Å": 3.38, "neighbours": "4 N at 1.94 to 1.95 Å", "spin_on_each_atom": {"HSE06": -0.002, "DD-PBE0": -0.002, "r²SCAN": -0.002, "PBEsol": -0.001, "PBEsol on the mesh": -0.001}, "spin_in_its_sphere_in_HSE06": {"s": -0.001, "p": -0.001}, "isotropic_a_MHz": {"HSE06": -11.5, "DD-PBE0": -12.7, "r²SCAN": -16.8, "PBEsol": -15.7, "PBEsol on the mesh": -15.5}, "axial_b_MHz": {"HSE06": 0.54, "DD-PBE0": 0.53, "r²SCAN": 0.58, "PBEsol": 0.61, "PBEsol on the mesh": 0.56}, "principal_values_in_HSE06_MHz": [-12.3, -11.8, -10.4], "axis_of_b_in_HSE06": "0.84 0.48 -0.25", "quadrupole_coupling_eQVzz/h_MHz": {"HSE06": -3.71, "DD-PBE0": -3.64, "r²SCAN": -3.25, "PBEsol": -2.26, "PBEsol on the mesh": -2.6}, "η_in_HSE06": 0.3}, {"nucleus": "¹⁴N", "count": 1, "place_Å": "-3.98 -5.11 -0.58", "from_the_nearest_atom_with_the_most_spin_Å": 2.89, "neighbours": "4 Ga at 1.93 to 1.96 Å", "spin_on_each_atom": {"HSE06": 0.061, "DD-PBE0": 0.067, "r²SCAN": 0.07, "PBEsol": 0.063, "PBEsol on the mesh": 0.065}, "spin_in_its_sphere_in_HSE06": {"s": 0.002, "p": 0.045}, "isotropic_a_MHz": {"HSE06": 4.1, "DD-PBE0": 3.51, "r²SCAN": 5.11, "PBEsol": 2.13, "PBEsol on the mesh": 2.18}, "core's_part_of_a_in_HSE06_MHz": -3.4, "axial_b_MHz": {"HSE06": 3.45, "DD-PBE0": 3.74, "r²SCAN": 3.92, "PBEsol": 3.32, "PBEsol on the mesh": 3.38}, "principal_values_in_HSE06_MHz": [11.0, 0.66, 0.65], "axis_of_b_in_HSE06": "0.58 0.81 0.03", "quadrupole_coupling_eQVzz/h_MHz": {"HSE06": 0.25, "DD-PBE0": 0.3, "r²SCAN": 0.32, "PBEsol": 0.32, "PBEsol on the mesh": 0.29}, "η_in_HSE06": 0.44}], "agreement_between_methods": {"about": "Each is against HSE06. The overlap is 1 − Σ|s − s′|/Σ(|s| + |s′|) over all atoms, and is 1 where their spins are the same. The counts and the mean are over the shells above that have a principal value of 5 MHz or more in HSE06, and the mean is of the changes' sizes, in the principal value whose axis lies nearest to that of HSE06's largest.", "DD-PBE0": {"overlap_of_the_atoms'_spins": 0.95, "shells_with_the_same_sign_of_a": "7 of 7", "same_strongest_shell": true, "mean_change_in_the_largest_principal_value_percent": 7}, "r²SCAN": {"overlap_of_the_atoms'_spins": 0.87, "shells_with_the_same_sign_of_a": "7 of 7", "same_strongest_shell": false, "mean_change_in_the_largest_principal_value_percent": 16}, "PBEsol": {"overlap_of_the_atoms'_spins": 0.64, "shells_with_the_same_sign_of_a": "6 of 7", "same_strongest_shell": false, "mean_change_in_the_largest_principal_value_percent": 41}}, "host_crystal": {"space_group": "P6_3mc", "primitive_cell_Å": ["3.1839 0.0000 0.0000", "-1.5920 2.7574 0.0000", "0.0000 0.0000 5.1846"], "supercell_matrix": [[3, -1, 1], [-2, -3, 2], [1, -2, -2]], "nearest_image_Å": 12.6}, "run_times": ["a rough start in PBEsol or PBEsol+U, an HSE06 relaxation, and the couplings in HSE06 and then in the three other methods, and in PBEsol on a mesh, in VASP (156 atoms): 5,760 s on 32 vCPUs (Intel Xeon)."]}